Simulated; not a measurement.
{"formula": "TbP5O14", "space_group": "P2_1/c", "property": "effective masses", "method": {"name": "r²SCAN without spin–orbit coupling or phonons, as the bare bands' conductivity masses, averaged over each edge's carriers at 300 K", "program": "Our DFT code and BoltzTraP2 26.3.1"}, "notes": ["A carrier's mass is the harmonic mean over directions.", "The distance to the next band is the least at one k-point, among the states within 0.1 eV of the edge.", "A density-of-states mass gives the effective density of states at 300 K, and can lie under the conductivity mass where a band isn't parabolic.", "Real 4f levels, which are left out, can lie within the gap, and then take the place of a band edge.", "Values are capped at 50 mₑ. A heavier mass is only rough, and the interpolation's noise can make it far too light.", "The remaining notes are on the crystal's structure and ground state.", "Tb is calculated as trivalent, with its 4f electrons held in the core, so their moment and levels are left out. Its PAW file is pslibrary's, regenerated with an added f projector that was set by agreement with VASP.", "Tb's filled 4f level can really lie above the anions' bands, and narrow the gap greatly.", "The gap in r²SCAN is usually too narrow, unless a real 4f level lies inside it."], "caution": "Some of these results are doubtful; see the notes after them.", "values": {"electron_mass_mₑ": 0.55, "electron_masses_by_direction_mₑ": {"at 9° from c": 0.53, "across that direction": 0.56}, "electron_density_of_states_mass_mₑ": 0.54, "effective_density_of_conduction_states_at_300_K_per_cm3": 1e+19, "conduction_bottom_at": "Γ", "distance_to_the_next_conduction_band_eV": 0.57, "hole_mass_mₑ": 27, "hole_masses_by_direction_mₑ": {"along b": 19, "at 4° from c": 22, "at 4° from the normal to the bc plane": "over 50"}, "hole_density_of_states_mass_mₑ": 14, "effective_density_of_valence_states_at_300_K_per_cm3": 1.3e+21, "valence_top_at": "Γ", "distance_to_the_next_valence_band_eV": 0.0}, "structure": {"cell": {"a": 8.728, "b": 8.876, "c": 12.895, "beta": 90.62}, "sites": [["Tb", "4e", 0.2224, 0.1906, 0.0015], ["P", "4e", 0.0098, 0.5068, 0.7008], ["P", "4e", 0.1835, 0.7438, 0.5001], ["P", "4e", 0.2522, 0.5461, 0.1657], ["P", "4e", 0.2747, 0.5514, 0.8355], ["P", "4e", 0.492, 0.0034, 0.8295], ["O", "4e", 0.0293, 0.687, 0.9938], ["O", "4e", 0.0859, 0.1192, 0.8539], ["O", "4e", 0.0892, 0.1174, 0.1476], ["O", "4e", 0.087, 0.5695, 0.2079], ["O", "4e", 0.1316, 0.6015, 0.7691], ["O", "4e", 0.2084, 0.5795, 0.4992], ["O", "4e", 0.2656, 0.0975, 0.3838], ["O", "4e", 0.2782, 0.0947, 0.609], ["O", "4e", 0.2756, 0.6934, 0.1011], ["O", "4e", 0.2941, 0.6864, 0.9122], ["O", "4e", 0.3605, 0.5791, 0.26], ["O", "4e", 0.4139, 0.5824, 0.7635], ["O", "4e", 0.4156, 0.1163, 0.1211], ["O", "4e", 0.4211, 0.1255, 0.8902]], "relaxed_in": "r²SCAN", "starting_structure": "a calculated one from the Materials Project"}, "ground_state": {"method": "r²SCAN", "program": "our DFT code", "energy_above_hull_meV_per_atom": 0, "magnetic_order_without_4f_moments": "none"}, "notes_on_the_results": {"notes": ["Holes, whose edge lies at Γ: 18.9 mₑ along b, 22.3 at 4° from c and 83 at 4° from the normal to the bc plane, with a harmonic mean of 27.3. Their density-of-states mass, with all bands and valleys, is 14.2 mₑ. At the edge's own wavevector, the next band lies 0.08 eV lower. Among the states within 0.1 eV of the edge, that vertical distance falls to zero."], "on_the_method": {"known_error": "We have no test on bands as narrow as its holes', whose masses depend strongly on the functional, and whose real carriers often hop as small polarons."}}, "run_times": {"this_property": ["Our DFT code, r²SCAN single point with band energies, 6 runs (80 atoms, 12 k-points): from 18 s (bands at 5 k-points) to 6.0 min (bands at 320 k-points) on 16 vCPUs (AMD EPYC), summing to 14 min.", "BoltzTraP2, band interpolation and Boltzmann transport (80 atoms, 16 bands, 271 irreducible k-points): 11 s on 4 vCPUs (AMD EPYC).", "Together these used 3.9 vCPU-hours."]}}